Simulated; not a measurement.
{"formula": "Ba2InAsSe5", "space_group": "Cmc2_1", "property": "phonon spectrum", "method": {"name": "harmonic phonons by finite displacements in r²SCAN+rVV10", "program": "Our DFT code for the forces and phonopy 4.13 for the interpolation, with our own scripts for the force constants and sums", "known_error": "In our tests of r²SCAN, 11 of 136 crystals with a measured structure had an imaginary mode, and in 7 crystals whose lowest mode was at 20i to 73i cm⁻¹, VASP's lay within 9 cm⁻¹ of it."}, "notes": ["The force constants are from frozen waves at 6 distinct wavevectors, on a superlattice that is at least 8 Å across.", "The LO–TO splitting is from Born charges and ε∞ found by perturbation theory in our DFT code with r²SCAN.", "The optical frequencies at Γ are without the shift of the longitudinal modes.", "The zone's boundary is listed only where a wave doubles the cell.", "The dispersion's lines are in the reciprocal axes of the conventional cell, and run from Γ up to the wave that doubles the primitive cell. A point with * is interpolated, which is least sure for the lowest branches, and can make a real mode imaginary. At ζ = 0 the longitudinal modes have their shift for that direction. On a superlattice under 10 Å across, a low mode with * can be off by half or more, as one was in our test of HfVGe.", "A negative frequency is an imaginary one.", "Wavevectors q are in the reciprocal axes of the conventional cell. After ≡ comes the shortest equivalent one.", "The remaining notes are on the crystal's structure and ground state.", "The gap in r²SCAN+rVV10 is typically 20 to 30% too narrow, by our tests."], "caution": "Some of these results are doubtful; see the notes after them.", "values": {"has_imaginary_modes": true, "most_imaginary_frequency_cm-1": -105, "most_imaginary_at": "q = (1, 0, 0) ≡ (0, 1, 0)", "highest_frequency_cm-1": 257, "optical_frequencies_at_gamma_cm-1": [-105, -94, 38, 44, 48, 48, 54, 54, 58, 61, 68, 68, 69, 70, 71, 73, 78, 78, 83, 85, 90, 96, 98, 109, 110, 112, 118, 119, 120, 122, 126, 127, 129, 130, 137, 145, 146, 148, 159, 165, 168, 175, 178, 198, 201, 205, 205, 220, 234, 246, 247], "highest_longitudinal_frequency_at_gamma_cm-1": 256, "frequencies_at_zone_boundary_cm-1": {"q = (1, 0, 0) ≡ (0, 1, 0)": [-105, -94, 26, 34, 35, 35, 41, 44, 49, 53, 54, 54, 58, 65, 66, 67, 68, 75, 78, 81, 81, 84, 86, 87, 94, 96, 100, 112, 112, 118, 121, 122, 124, 125, 125, 129, 130, 138, 147, 147, 155, 157, 167, 174, 178, 180, 205, 205, 205, 208, 220, 233, 252, 257], "q = (0, 0, 1/2)": [-100, -100, 23, 23, 30, 30, 42, 42, 53, 53, 55, 55, 58, 58, 68, 68, 70, 70, 75, 75, 83, 83, 91, 91, 102, 102, 106, 106, 116, 116, 122, 122, 124, 124, 130, 130, 133, 133, 146, 146, 154, 154, 171, 171, 178, 178, 200, 200, 205, 205, 233, 233, 247, 247], "q = (1, 0, 1/2) ≡ (0, 1, 1/2)": [-99, -99, 36, 36, 40, 40, 41, 41, 48, 48, 56, 56, 60, 60, 62, 62, 75, 75, 78, 78, 81, 81, 87, 87, 97, 97, 104, 104, 115, 115, 121, 121, 123, 123, 130, 130, 134, 134, 149, 149, 154, 154, 169, 169, 179, 179, 205, 205, 205, 205, 228, 228, 254, 254], "q = (1/2, 1/2, 1/2)": [-85, -85, 51, 51, 56, 56, 57, 57, 62, 62, 67, 67, 72, 72, 77, 77, 82, 82, 87, 87, 91, 91, 100, 100, 103, 103, 108, 108, 118, 118, 121, 121, 131, 131, 133, 133, 135, 135, 142, 142, 143, 143, 154, 154, 183, 183, 198, 198, 199, 199, 223, 223, 240, 240], "q = (1/2, 1/2, 0)": [-84, -84, 49, 50, 52, 55, 55, 60, 62, 65, 68, 68, 71, 76, 77, 78, 83, 84, 85, 89, 90, 91, 98, 100, 102, 103, 108, 109, 118, 119, 119, 121, 129, 131, 133, 134, 134, 137, 141, 142, 144, 144, 152, 154, 183, 184, 196, 199, 200, 202, 219, 227, 239, 240]}, "dispersion_cm-1": {"(ζ, 0, 0)": {"ζ = 0": [-94, 0, 0, 0, 38, 44, 47, 48, 54, 54, 56, 58, 61, 68, 69, 70, 71, 73, 78, 78, 82, 83, 85, 90, 96, 98, 109, 110, 113, 118, 119, 120, 122, 127, 127, 130, 137, 145, 146, 148, 159, 164, 165, 168, 175, 178, 198, 201, 205, 220, 221, 234, 246, 247], "ζ = 1/2*": [-84, -84, 49, 51, 52, 54, 55, 59, 62, 66, 68, 68, 72, 75, 77, 77, 83, 85, 86, 89, 89, 91, 95, 99, 104, 105, 107, 108, 118, 119, 119, 121, 130, 132, 132, 133, 135, 137, 141, 143, 143, 144, 152, 154, 183, 184, 197, 199, 200, 202, 219, 227, 239, 240], "ζ = 1": [-105, -94, 26, 34, 35, 35, 41, 44, 49, 53, 54, 54, 58, 65, 66, 67, 68, 75, 78, 81, 81, 84, 86, 87, 94, 96, 100, 112, 112, 118, 121, 122, 124, 125, 125, 129, 130, 138, 147, 147, 155, 157, 167, 174, 178, 180, 205, 205, 205, 208, 220, 233, 252, 257]}, "(0, ζ, 0)": {"ζ = 0": [-105, -94, 0, 0, 0, 38, 44, 48, 48, 54, 54, 58, 61, 68, 68, 69, 70, 71, 73, 78, 79, 84, 85, 90, 97, 98, 109, 112, 114, 118, 120, 120, 122, 126, 129, 130, 130, 137, 145, 148, 157, 159, 165, 174, 178, 179, 198, 205, 205, 210, 220, 237, 246, 256], "ζ = 1/2*": [-105, -94, 16, 18, 30, 39, 43, 44, 46, 54, 55, 55, 59, 64, 68, 68, 70, 75, 78, 78, 81, 82, 84, 89, 96, 97, 104, 112, 113, 119, 120, 122, 123, 126, 127, 129, 130, 139, 146, 147, 156, 158, 166, 174, 177, 179, 201, 205, 205, 209, 220, 235, 249, 256], "ζ = 11/12*": [-105, -94, 26, 32, 35, 37, 41, 44, 49, 53, 54, 55, 58, 64, 67, 67, 68, 75, 78, 81, 81, 83, 85, 87, 94, 96, 100, 112, 112, 118, 121, 122, 124, 125, 125, 129, 130, 139, 147, 147, 155, 157, 167, 174, 178, 180, 204, 205, 205, 208, 220, 233, 251, 257], "ζ = 1": [-105, -94, 26, 34, 35, 35, 41, 44, 49, 53, 54, 54, 58, 65, 66, 67, 68, 75, 78, 81, 81, 84, 86, 87, 94, 96, 100, 112, 112, 118, 121, 122, 124, 125, 125, 129, 130, 138, 147, 147, 155, 157, 167, 174, 178, 180, 205, 205, 205, 208, 220, 233, 252, 257]}, "(0, 0, ζ)": {"ζ = 0": [-105, -94, 0, 0, 0, 38, 44, 47, 48, 54, 54, 58, 62, 68, 68, 70, 71, 71, 78, 78, 83, 83, 85, 92, 96, 100, 110, 110, 112, 118, 119, 120, 126, 127, 129, 129, 130, 138, 145, 146, 150, 159, 168, 174, 175, 179, 199, 201, 205, 205, 231, 234, 247, 247], "ζ = 1/4*": [-103, -96, 12, 16, 22, 33, 42, 48, 50, 54, 55, 56, 61, 63, 68, 68, 70, 72, 74, 77, 83, 83, 89, 92, 99, 101, 108, 109, 113, 118, 120, 120, 125, 128, 129, 130, 130, 137, 146, 146, 151, 157, 169, 173, 176, 179, 199, 201, 205, 205, 232, 234, 247, 247], "ζ = 1/2": [-100, -100, 23, 23, 30, 30, 42, 42, 53, 53, 55, 55, 58, 58, 68, 68, 70, 70, 75, 75, 83, 83, 91, 91, 102, 102, 106, 106, 116, 116, 122, 122, 124, 124, 130, 130, 133, 133, 146, 146, 154, 154, 171, 171, 178, 178, 200, 200, 205, 205, 233, 233, 247, 247]}}, "density_of_states": {"bin_width_cm-1": 20, "percent_of_modes": [0, 2, 12, 14, 14, 11, 13, 10, 4, 4, 5, 4, 3], "percent_imaginary": 3.5}, "mean_frequency_cm-1": null, "zero_point_energy_meV_per_atom": null, "vibrational_entropy_J_per_K_mol_atoms": null, "isochoric_heat_capacity_J_per_K_mol_atoms": null}, "structure": {"cell": {"a": 4.229, "b": 18.845, "c": 13.047}, "sites": [["Ba", "4a", 0, 0.1144, 0], ["Ba", "4a", 0, 0.1316, 0.3877], ["In", "4a", 0, 0.435, 0.2384], ["As", "4a", 0, 0.2229, 0.6702], ["Se", "4a", 0, 0.0443, 0.627], ["Se", "4a", 0, 0.2832, 0.0411], ["Se", "4a", 0, 0.3064, 0.3191], ["Se", "4a", 0, 0.3495, 0.6913], ["Se", "4a", 0, 0.4974, 0.9087]], "relaxed_in": "r²SCAN+rVV10", "starting_structure": "a calculated one from the Alexandria database"}, "ground_state": {"method": "r²SCAN+rVV10", "program": "our DFT code", "energy_above_hull_meV_per_atom": 36, "magnetic_order": "none"}, "notes_on_the_results": {"notes": ["There are imaginary modes at 6 of the 6 wavevectors that were calculated. The lowest calculated mode is 105i cm⁻¹ at the zone-boundary point q = (1, 0, 0) ≡ (0, 1, 0). It has 67% of its kinetic energy on As and 33% on Se, and moves the atoms mostly along a. As moves furthest. So the crystal would distort at 0 K, unless zero-point motion prevents it. Heat can make such a structure stable, which harmonic phonons can't show.", "The sums over the modes don't count as values, since they need every mode to be real. With every imaginary mode, which is 3.5% of all, taken as a real one of the same size, the sums over the zone give a mean frequency of 117 cm⁻¹, a zero-point energy of 21.7 meV per atom, and at 298 K an entropy of 42.9 and a heat capacity of 24.2 J/(K·mol of atoms). The lowest gap in the spectrum runs from 184 to 192 cm⁻¹."]}, "run_times": {"this_property": ["Our DFT code, r²SCAN+rVV10 single point, 145 runs: from 12 s (18 atoms, 64 k-points) to 2.1 min (36 atoms, 32 k-points) on 16 vCPUs, summing to 2.2 h.", "Our DFT code, r²SCAN DFPT permittivity and Born charges with their ground state (18 atoms, 40 k-points, further k-points of its own for the field's response): 3.1 min on 16 vCPUs (Intel Xeon).", "phonopy, phonon spectrum and thermal properties from given force constants (18 atoms): 3 s on 4 vCPUs (AMD EPYC).", "phonopy, phonon density of states from given force constants (18 atoms): 2 s on 4 vCPUs (AMD EPYC).", "phonopy, phonon dispersion from given force constants (18 atoms): 2 s on 4 vCPUs (AMD EPYC).", "Together these used 35 vCPU-hours."]}}